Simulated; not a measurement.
{"formula": "La", "space_group": "P6_3/mmc", "property": "the elastic constants, and the bulk, shear and Young's moduli, in a hybrid", "method": {"name": "small strains in a hybrid, starting from the crystal as relaxed in r²SCANh", "program": "dft", "run_in": "r²SCANh", "as_run": ["The DFT code strained the relaxed crystal in r²SCANh. Its stresses are corrected for a coarse k-mesh by runs of r²SCAN. r²SCAN has next to no gap there, so that correction is rough. With unscreened exchange a metal's shear constants may be further off."], "in_general": "The crystal is strained slightly along each independent direction, in the hybrid that relaxed it and its own magnetic order. Each cell's atoms are relaxed on a coarse k-mesh, and r²SCAN's change of stress on a fine one corrects for that, except in a magnetic or correlated insulator, or where a strain nearly closes r²SCAN's gap. The moduli are Hill's means at 0 K. The DFT code relaxes the crystal and each strained cell's atoms, and gives the stresses. Our own scripts combine them and fit the constants."}, "caution": "Some of these results are doubtful; see the notes after them.", "values": {"bulk_modulus_in_GPa": 24, "shear_modulus_in_GPa": 12, "Young's_modulus_in_GPa": 31}, "structure": {"cell": {"a": 3.8, "c": 12.197}, "sites": [["La", "2a", 0, 0, 0], ["La", "2c", "1/3", "2/3", 0.25]], "relaxed_in": "r²SCANh", "starting_structure": "a measured one from the Crystallography Open Database"}, "notes_on_the_results": {"notes": ["The DFT code strained the relaxed crystal in r²SCANh. Its stresses are corrected for a coarse k-mesh by runs of r²SCAN. r²SCAN has next to no gap there, so that correction is rough. With unscreened exchange a metal's shear constants may be further off.", "Elastic constants in GPa (atoms relaxed under strains of about 2%, x along a and y in the plane of a and b): C₁₁ = 42.5, C₁₂ = 18.8, C₁₃ = 11.4, C₃₃ = 44.0, C₄₄ = 10.7.", "A polycrystal, by Hill's mean: bulk modulus 23.5 GPa, shear modulus 12.3 GPa, Young's modulus 31.4 GPa, Poisson's ratio 0.28.", "With 243 k-points on the coarse mesh in place of 192, the bulk and shear moduli are 23.7 and 11.7 GPa, and single strains' stiffnesses move by up to 10%.", "Held at the hybrid's lattice and not its own, and with its atoms relaxed, r²SCAN gives a bulk modulus of 22.0 GPa and a shear modulus of 11.9 GPa."], "on_the_method": {"caveats": ["With 243 k-points on the coarse mesh in place of 192, the bulk and shear moduli are 23.7 and 11.7 GPa, and single strains' stiffnesses move by up to 10%."]}}, "run_times": {"this_calculation": ["r²SCAN relaxation in a fixed cell for the elastic constants, 5 runs (4 atoms, 2,166 k-points): from 7 s (1 step) to 84 s (4 steps) on 16 vCPUs (Intel Xeon), summing to 3.0 min.", "r²SCANh relaxation in a fixed cell for the elastic constants, 4 runs (4 atoms, 192 k-points): from 61 s (1 step) to 2.6 min (3 steps) on 16 vCPUs, summing to 7.0 min.", "r²SCAN single point for the elastic constants, 10 runs (4 atoms): from 2 s (192 k-points) to 9 s (2,166 k-points) on 4 vCPUs, summing to 55 s.", "r²SCAN single point for the elastic constants, 2 runs (4 atoms, 2,166 k-points): 9 to 15 s each on 16 vCPUs.", "r²SCANh single point for the elastic constants, 4 runs (4 atoms, 243 k-points): 65 s to 2.6 min each on 16 vCPUs, summing to 6.3 min.", "Together these used 4.5 vCPU-hours."]}}